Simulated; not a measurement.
{"formula": "Ru2Ge", "space_group": "Pnma", "property": "band gap", "method": {"name": "HSE06, without phonons or spin–orbit coupling", "program": "dft", "known_error": "In our tests HSE06 closed several narrow gaps, of up to 0.3 eV, and an optical one of 0.75 eV. A zero can also be false where the real crystal has a lower symmetry."}, "values": {"band_gap_eV": 0.0}, "structure": {"cell": {"a": 5.351, "b": 4.102, "c": 7.515}, "sites": [["Ru", "4c", 0.0133, 0.25, 0.2159], ["Ru", "4c", 0.1658, 0.25, 0.5645], ["Ge", "4c", 0.198, 0.25, 0.9021]], "relaxed_in": "r²SCAN", "starting_structure": "a calculated one from the Alexandria database"}, "ground_state": {"method": "r²SCAN", "program": "dft", "energy_above_hull_meV_per_atom": 98, "band_gap_eV": 0.0, "magnetic_order": "none"}, "run_times": {"this_property": ["HSE06 single point with band energies (12 atoms, 108 k-points, bands at 13 k-points): 40 s on 16 vCPUs (AMD EPYC)."]}}